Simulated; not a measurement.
{"formula": "Tl3Pm2HoSe6", "space_group": "C2/m", "property": "effective masses", "method": {"name": "r²SCAN+rVV10 without spin–orbit coupling or phonons, as the bare bands' conductivity masses, averaged over each edge's carriers at 300 K", "program": "Our DFT code and BoltzTraP2 26.3.1", "known_error": "We have no test with 4f electrons in the core, and in our tests against HSE06 with spin–orbit coupling, r²SCAN's mean masses were 8% off for the electrons of 12 semiconductors and 13% off for the holes of nine, which were mostly too light."}, "notes": ["A carrier's mass is the harmonic mean over directions.", "The distance to the next band is the least at one k-point, among the states within 0.1 eV of the edge.", "Spin–orbit coupling on its heavy atoms can change the masses markedly.", "Real 4f levels, which are left out, can lie within the gap, and then take the place of a band edge.", "Coordinates of k are in the reciprocal axes of the conventional cell.", "The remaining notes are on the crystal's structure and ground state.", "Pm and Ho are calculated as trivalent, with their 4f electrons held in the core, so those moments and levels are left out. Their PAW files are pslibrary's, regenerated with an added f projector that was set by agreement with VASP.", "The gap in r²SCAN+rVV10 is typically 20 to 30% too narrow, by our tests.", "The ground state's values with spin–orbit coupling are our DFT code's without it, plus the changes that VASP finds in r²SCAN, since our DFT code can't add it with our PAW files that hold 4f electrons in the core."], "structure": {"cell": {"a": 7.277, "b": 12.599, "c": 8.053, "beta": 107.52}, "sites": [["Tl", "2a", 0, 0, 0], ["Tl", "4g", 0, 0.3314, 0], ["Pm", "4h", 0, 0.1665, 0.5], ["Ho", "2d", 0, 0.5, 0.5], ["Se", "4i", 0.2452, 0, 0.7111], ["Se", "8j", 0.232, 0.3375, 0.7087]], "relaxed_in": "r²SCAN+rVV10", "starting_structure": "a calculated one from the Alexandria database"}, "values": {"electron_mass_mₑ": 0.78, "electron_masses_by_direction_mₑ": {"along a": 0.51, "along b": 0.59, "normal to the ab plane": 5.3}, "electron_density_of_states_mass_mₑ": 2.9, "effective_density_of_conduction_states_at_300_K_per_cm3": 1.3e+20, "conduction_bottom_at": "zone-boundary point k = (0.5, 0.5, −0.5)", "distance_to_the_next_conduction_band_eV": 0.16, "hole_mass_mₑ": 0.28, "hole_masses_by_direction_mₑ": {"normal to the ab plane": 0.17, "along a": 0.41, "along b": 0.41}, "hole_density_of_states_mass_mₑ": 0.3, "effective_density_of_valence_states_at_300_K_per_cm3": 4.1e+18, "valence_top_at": "zone-boundary point k = (0, 0, 0.5)", "distance_to_the_next_valence_band_eV": 1.02}, "ground_state": {"method": "r²SCAN+rVV10", "program": "our DFT code", "energy_above_hull_meV_per_atom": 2, "magnetic_order_without_4f_moments": "none"}, "run_times": {"this_property": ["Our DFT code, r²SCAN+rVV10 single point with band energies, 6 runs (12 atoms, 24 k-points): from 13 s (bands at 55 k-points) to 52 s (bands at 320 k-points) on 16 vCPUs (Intel Xeon), summing to 3.2 min.", "BoltzTraP2, band interpolation and Boltzmann transport (12 atoms, 4 bands, 702 irreducible k-points): 26 s on 4 vCPUs (AMD EPYC).", "Together these used 53 vCPU-minutes."]}}